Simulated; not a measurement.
{"formula": "ErAgS2", "space_group": "I4_1md", "property": "lattice thermal conductivity", "of": {"temperature_K": 300}, "method": {"name": "harmonic phonons by finite displacements in r²SCAN", "program": "Our DFT code for the forces and phonopy 4.13 for the interpolation, with our own scripts for the force constants and sums", "known_error": "In our tests of r²SCAN, 11 of 136 crystals with a measured structure had an imaginary mode, and in 7 crystals whose lowest mode was at 20i to 73i cm⁻¹, VASP's lay within 9 cm⁻¹ of it."}, "notes": ["Wavevectors q are in the reciprocal axes of the conventional cell.", "Our tests of these vibrations against measurement had no crystal with a partly filled 4f shell in the core.", "The remaining notes are on the crystal's structure and ground state.", "A real form can lie above another if it is made at high pressure or temperature. DFT can also misrank two forms, as r²SCAN puts rutile above anatase, and hcp Co above bcc.", "Er is calculated as trivalent, with its 4f electrons held in the core, so their moment and levels are left out. Its PAW file is pslibrary's, regenerated with an added f projector that was set by agreement with VASP.", "r²SCAN puts Cu's and Ag's filled d levels too high, so such a compound's gap is typically 0.6 to 1.1 eV too narrow, and can close."], "values": {"conductivity_W_per_m_K": null}, "structure": {"cell": {"a": 5.374, "c": 11.9}, "sites": [["Ag", "4a", 0, 0, 0], ["Er", "4a", 0, 0, 0.462], ["S", "4a", 0, 0, 0.2318], ["S", "4a", 0, 0, 0.6878]], "relaxed_in": "r²SCAN", "starting_structure": "a calculated one from the Materials Project"}, "ground_state": {"method": "r²SCAN", "program": "our DFT code", "energy_above_hull_meV_per_atom": 18, "magnetic_order_without_4f_moments": "none"}, "notes_on_the_results": {"notes": ["No conductivity was calculated, since the Boltzmann equation needs every phonon to be real.", "There are imaginary modes at 1 of the 4 wavevectors that were calculated. The lowest calculated mode is 70i cm⁻¹ at q = (1/2, 1/2, 0). It has 94% of its kinetic energy on S, and moves the atoms mostly perpendicular to c. S moves furthest. So the crystal would distort at 0 K, unless zero-point motion prevents it. Heat can make such a structure stable, which harmonic phonons can't show.", "The remaining notes are on the crystal's structure and ground state.", "The crystal lies 18 meV per atom above another structure of this formula, one built by analogy in space group Pnma."]}, "run_times": {"this_property": ["Our DFT code, r²SCAN single point, 11 runs (8 atoms, 128 k-points): 13 to 38 s each on 4 vCPUs (AMD EPYC), summing to 5.2 min.", "Our DFT code, r²SCAN single point, 27 runs (16 atoms, 64 k-points): 12 to 23 s each on 16 vCPUs (AMD EPYC), summing to 7.8 min.", "Our DFT code, r²SCAN DFPT permittivity and Born charges with their ground state (8 atoms, 75 k-points, 144-point k-mesh for the field's response in a reduced basis, 672-point k-mesh for the sum of the electric susceptibility): 3.9 min on 4 vCPUs (AMD EPYC).", "phonopy, phonon spectrum and thermal properties from given force constants (8 atoms): 2 s on 4 vCPUs (AMD EPYC).", "phonopy, phonon density of states from given force constants (8 atoms): 2 s on 4 vCPUs (AMD EPYC).", "Together these used 2.7 vCPU-hours."]}}